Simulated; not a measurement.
{"material": "amorphous Mg₀.₉Sm₀.₁O₁.₀₅ on Si₃Ge", "family": "amorphous insulators on silicon, germanium and other cubic channels", "design": {"channel": "Si3Ge", "host": "Mg", "guest": "Sm", "share": 0.1, "nitrogen": 0}, "what": "one periodic stack of amorphous Mg₀.₉Sm₀.₁O₁.₀₅ and Si₃Ge(001), with two interfaces", "formula": "Mg59Sm6Ge24O84Si64", "method": "A stack is periodic, with two abrupt interfaces on Si₃Ge(001), and has no native oxide, interlayer, hydrogen or fixed charge. The insulator has just enough extra anions to take the electrons of the faces' cut bonds. The channel is an unstrained, ordered cell of eight atoms, and not a random alloy. The insulator was melted and quenched between the faces by the learned potential PET-MAD, with every mass set to 25 u, under restraints that keep the channel whole, its back bonds free of anions, the anions apart and the film unpolarised. Then r²SCAN relaxed it for up to about eight steps at one k-point, with the channel's inner planes held, and lined up the two sides by the potentials at their atoms. The insulator's edges are medians over 6 cells of the glass alone, which PET-MAD quenched and r²SCAN relaxed. They are from PBE0 with 1/ε∞ of exact exchange, in one snapshot of PET-MAD's zero-point and 300 K vibrations. The channel's edges are HSE06's at r²SCAN's lattice, with the valence edge raised as spin–orbit coupling raises r²SCAN's. The code is our DFT code, but for the channel's lattice and spin–orbit shift and the glass's ε∞, which are VASP's.", "check_against_measurements": {"summary": "This method failed its check, against internal photoemission from one group on 12 channels and photoemission from seven groups on silicon. Between channels, a change in the insulator's conduction edge over the channel's valence edge was 0.68 eV off (root mean square), where 0.5 was allowed and predicting no change gives 0.70. A change of insulator was 0.69 eV off for electrons, against 0.64, and 0.87 for holes, against 0.92. Without silica, both were about twice as far off as predicting no change. Against internal photoemission, the conduction edges of insulators other than silica lay 0.5 eV too low on silicon, on average, and 0.5 eV too high on germanium. Barriers for holes were 0.7 eV too high on average, and Al₂O₃'s and HfO₂'s on silicon 0.9 to 2.3 eV too high. Nine of the alloy channels weren't compared, SiGe among them. The channel's gap, which the barrier for electrons subtracts, is unchecked, as are the density, the permittivity and the bonds.", "properties": {}}, "known_limit": "Where our DFT code holds a lanthanide's 4f shell in the core, it uses pslibrary's PAW files with an added f projector. That projector was set by agreement with VASP, so a repeat in VASP isn't wholly independent.", "caveats": ["The potential feels no long-range field, and it sets where the ions near the interface end up, and so the interface's dipole. Melting eight pairs again in r²SCAN moved their mean barriers by up to 0.7 eV, and the standard errors leave that out.", "A stack has a gap if r²SCAN gives it over 0.3 eV at its one k-point. The others are averaged in, and the mean is unsound if they are the majority.", "The learned potential treated Sm as Y. DFT has Sm with its 4f shell in the core, so the edges leave out any 4f levels.", "By our own rule, a cell is partly crystallised if its cations' strongest Bragg peak is over half a perfect crystal's. Glassy ones have 0.15 to 0.4 of it, and some lie between.", "The hybrid's gaps of these glasses can miss those of real films by about 2 eV either way. Silica's is 9.9 eV against a measured 8.9 (Afanas'ev and Stesmans, 2000)."], "against_photoemission": "This very pair wasn't compared. In the check's MgO on Si, the insulator's conduction edge over the channel's valence edge is 0.80 eV below one group's measured value, and the barrier for holes is 0.31 eV above what follows from that group's gap of the insulator. This design may miss by another amount.", "this_stack": {"electron_barrier_ev": 1.649, "hole_barrier_ev": 3.086, "r2scan_gap_at_one_k_point_ev": 1.169}, "mean_of_all_stacks": {"electron_barrier_ev": 1.698, "hole_barrier_ev": 3.036, "percent_with_a_gap": 100.0}, "partly_crystallised": false, "strongest_bragg_peak_of_the_cations": 0.269, "mean_atom_of_the_channel_faces": {"bonds_to_insulator_anions": 2.0, "bonds_to_insulator_cations": 0.062, "bonds_along_the_face": 0.0, "share_with_under_four_bonds": 0.0}, "largest_force_left_ev_angstrom": 0.099, "quench_ps": 13.8, "structure_from_learned_potential": {"lattice_angstrom": [[10.99, 0.0, 0.0], [0.0, 10.99, 0.0], [0.0, 0.0, 31.769]], "sites_fractional": [["Si", 0.0156, 0.0298, 0.4365], ["Si", 0.2401, 0.2153, 0.4374], ["Si", 0.9802, 0.4876, 0.4343], ["Si", 0.294, 0.7883, 0.4409], ["Si", 0.4889, 0.9984, 0.4306], ["Si", 0.7833, 0.2783, 0.4348], ["Si", 0.5291, 0.5207, 0.4315], ["Si", 0.7421, 0.7179, 0.4338], ["Ge", 0.1325, 0.3726, 0.3963], ["Si", 0.3727, 0.1247, 0.3875], ["Ge", 0.1289, 0.8759, 0.397], ["Si", 0.3852, 0.6388, 0.3934], ["Ge", 0.6318, 0.3743, 0.3899], ["Si", 0.8855, 0.1366, 0.3902], ["Ge", 0.6338, 0.8744, 0.3934], ["Si", 0.8793, 0.6215, 0.3879], ["Si", 0.0075, 0.2571, 0.3466], ["Ge", 0.246, 0.9971, 0.3459], ["Si", 0.005, 0.7531, 0.3484], ["Ge", 0.2549, 0.506, 0.35], ["Si", 0.5013, 0.2509, 0.3466], ["Ge", 0.7559, 0.0055, 0.3479], ["Si", 0.5051, 0.7547, 0.3468], ["Ge", 0.7525, 0.5006, 0.3441], ["Si", 0.1236, 0.1264, 0.3027], ["Si", 0.3764, 0.3736, 0.3027], ["Si", 0.1236, 0.6264, 0.3027], ["Si", 0.3764, 0.8736, 0.3027], ["Si", 0.6236, 0.1264, 0.3027], ["Si", 0.8764, 0.3736, 0.3027], ["Si", 0.6236, 0.6264, 0.3027], ["Si", 0.8764, 0.8736, 0.3027], ["Si", 0.9986, 0.0014, 0.2604], ["Si", 0.2514, 0.2486, 0.2604], ["Si", 0.9986, 0.5014, 0.2604], ["Si", 0.2514, 0.7486, 0.2604], ["Si", 0.4986, 0.0014, 0.2604], ["Si", 0.7514, 0.2486, 0.2604], ["Si", 0.4986, 0.5014, 0.2604], ["Si", 0.7514, 0.7486, 0.2604], ["Ge", 0.1236, 0.3736, 0.2172], ["Si", 0.3764, 0.1264, 0.2172], ["Ge", 0.1236, 0.8736, 0.2172], ["Si", 0.3764, 0.6264, 0.2172], ["Ge", 0.6236, 0.3736, 0.2172], ["Si", 0.8764, 0.1264, 0.2172], ["Ge", 0.6236, 0.8736, 0.2172], ["Si", 0.8764, 0.6264, 0.2172], ["Si", 0.9986, 0.2486, 0.173], ["Ge", 0.2514, 0.0014, 0.173], ["Si", 0.9986, 0.7486, 0.173], ["Ge", 0.2514, 0.5014, 0.173], ["Si", 0.4986, 0.2486, 0.173], ["Ge", 0.7514, 0.0014, 0.173], ["Si", 0.4986, 0.7486, 0.173], ["Ge", 0.7514, 0.5014, 0.173], ["Si", 0.1236, 0.1264, 0.1297], ["Si", 0.3764, 0.3736, 0.1297], ["Si", 0.1236, 0.6264, 0.1297], ["Si", 0.3764, 0.8736, 0.1297], ["Si", 0.6236, 0.1264, 0.1297], ["Si", 0.8764, 0.3736, 0.1297], ["Si", 0.6236, 0.6264, 0.1297], ["Si", 0.8764, 0.8736, 0.1297], ["Si", 0.0037, 0.997, 0.0873], ["Si", 0.2495, 0.2491, 0.0893], ["Si", 0.9975, 0.5027, 0.0868], ["Si", 0.2525, 0.7462, 0.0847], ["Si", 0.5, 0.0008, 0.0859], ["Si", 0.7523, 0.248, 0.0866], ["Si", 0.4954, 0.503, 0.0873], ["Si", 0.7428, 0.7555, 0.0883], ["Ge", 0.1204, 0.366, 0.0457], ["Si", 0.374, 0.1306, 0.0459], ["Ge", 0.1195, 0.8648, 0.0409], ["Si", 0.3766, 0.6217, 0.0398], ["Ge", 0.6192, 0.3737, 0.0456], ["Si", 0.8835, 0.1239, 0.045], ["Ge", 0.6153, 0.868, 0.0398], ["Si", 0.8667, 0.6326, 0.0476], ["Si", 0.0178, 0.2292, 0.9992], ["Ge", 0.2361, 0.0192, 0.0011], ["Si", 0.9682, 0.7578, 0.0002], ["Ge", 0.2632, 0.4651, 0.9984], ["Si", 0.4828, 0.2651, 0.0021], ["Ge", 0.7755, 0.9811, 0.0014], ["Si", 0.5131, 0.723, 0.9933], ["Ge", 0.7303, 0.5191, 0.0029], ["Mg", 0.3708, 0.6848, 0.9053], ["Sm", 0.9964, 0.1836, 0.845], ["O", 0.5147, 0.1499, 0.728], ["Mg", 0.6974, 0.5345, 0.5803], ["Mg", 0.9486, 0.9795, 0.7439], ["O", 0.3137, 0.2459, 0.4803], ["Mg", 0.0144, 0.7122, 0.684], ["Mg", 0.6053, 0.7618, 0.6848], ["O", 0.4408, 0.8981, 0.7745], ["Mg", 0.0926, 0.7183, 0.7627], ["O", 0.2522, 0.2368, 0.5932], ["Mg", 0.1479, 0.8031, 0.5816], ["O", 0.993, 0.0283, 0.6855], ["O", 0.6318, 0.6707, 0.6307], ["Mg", 0.4545, 0.5402, 0.8283], ["Mg", 0.7664, 0.0198, 0.6732], ["O", 0.1742, 0.4775, 0.9533], ["O", 0.8215, 0.1245, 0.8766], ["Mg", 0.4569, 0.4797, 0.5314], ["O", 0.3239, 0.3055, 0.7885], ["O", 0.1308, 0.1189, 0.4516], ["O", 0.6588, 0.1832, 0.7993], ["O", 0.166, 0.834, 0.8051], ["Mg", 0.1152, 0.9014, 0.8606], ["O", 0.0718, 0.5707, 0.7155], ["Mg", 0.8059, 0.2454, 0.7651], ["O", 0.554, 0.9833, 0.8676], ["O", 0.1297, 0.1409, 0.9826], ["Mg", 0.0129, 0.0806, 0.5335], ["Mg", 0.4886, 0.9654, 0.5177], ["Mg", 0.7978, 0.7379, 0.6193], ["O", 0.941, 0.8291, 0.8781], ["O", 0.9615, 0.1364, 0.7728], ["O", 0.3913, 0.3635, 0.9774], ["Mg", 0.9782, 0.4775, 0.9477], ["Mg", 0.2825, 0.2258, 0.8423], ["O", 0.3442, 0.6136, 0.7815], ["Mg", 0.2665, 0.9674, 0.7802], ["Mg", 0.2709, 0.7102, 0.8295], ["O", 0.413, 0.0378, 0.5642], ["O", 0.831, 0.4101, 0.5762], ["Mg", 0.4501, 0.3501, 0.9098], ["Mg", 0.3714, 0.1146, 0.6918], ["Mg", 0.1891, 0.1452, 0.9185], ["Mg", 0.9338, 0.6763, 0.5149], ["Mg", 0.0708, 0.434, 0.6753], ["O", 0.9572, 0.2856, 0.9576], ["O", 0.6686, 0.3999, 0.658], ["O", 0.0206, 0.5617, 0.4762], ["O", 0.3072, 0.7346, 0.5978], ["O", 0.891, 0.8739, 0.9806], ["O", 0.8034, 0.7501, 0.479], ["Mg", 0.9641, 0.5477, 0.5942], ["Mg", 0.3098, 0.3621, 0.6359], ["O", 0.6834, 0.9022, 0.7118], ["O", 0.4858, 0.4405, 0.4709], ["O", 0.4108, 0.5051, 0.6118], ["Mg", 0.2615, 0.051, 0.596], ["Mg", 0.8984, 0.9822, 0.9117], ["Sm", 0.4949, 0.5165, 0.6728], ["Mg", 0.5028, 0.2664, 0.7765], ["Mg", 0.5033, 0.2606, 0.4855], ["Mg", 0.7951, 0.2977, 0.6251], ["O", 0.0131, 0.5295, 0.89], ["O", 0.659, 0.9246, 0.5339], ["Mg", 0.9607, 0.2036, 0.6994], ["O", 0.9404, 0.0062, 0.4801], ["Mg", 0.4756, 0.6745, 0.5963], ["O", 0.0951, 0.8146, 0.6422], ["O", 0.6199, 0.6255, 0.9821], ["O", 0.8198, 0.9128, 0.6252], ["Sm", 0.4979, 0.1923, 0.5926], ["Mg", 0.9381, 0.5151, 0.8359], ["Mg", 0.6887, 0.3298, 0.8369], ["Mg", 0.1742, 0.5917, 0.505], ["O", 0.0826, 0.3258, 0.7293], ["O", 0.3621, 0.4919, 0.8826], ["O", 0.2944, 0.0063, 0.9499], ["O", 0.7551, 0.0441, 0.9508], ["O", 0.2756, 0.4781, 0.5342], ["O", 0.3002, 0.985, 0.6522], ["Mg", 0.9934, 0.9543, 0.6277], ["O", 0.3675, 0.1909, 0.8963], ["Mg", 0.6153, 0.2304, 0.6826], ["Mg", 0.7095, 0.5245, 0.7728], ["O", 0.6777, 0.1386, 0.6262], ["Mg", 0.528, 0.8523, 0.8275], ["Mg", 0.1634, 0.9595, 0.6918], ["O", 0.71, 0.8872, 0.805], ["Mg", 0.6854, 0.7437, 0.5269], ["O", 0.8949, 0.6119, 0.6495], ["O", 0.2063, 0.7456, 0.8866], ["O", 0.5772, 0.4314, 0.8], ["Mg", 0.8654, 0.2907, 0.5295], ["Mg", 0.0757, 0.294, 0.5986], ["Mg", 0.0435, 0.6983, 0.9048], ["O", 0.6304, 0.624, 0.4472], ["O", 0.621, 0.3242, 0.8924], ["O", 0.4418, 0.2482, 0.6544], ["O", 0.1299, 0.4598, 0.618], ["O", 0.3997, 0.8957, 0.4566], ["O", 0.0492, 0.2599, 0.5383], ["O", 0.2119, 0.8029, 0.7188], ["O", 0.8806, 0.3845, 0.452], ["O", 0.9416, 0.8023, 0.7393], ["O", 0.5226, 0.3162, 0.5436], ["Mg", 0.2909, 0.7951, 0.6572], ["Mg", 0.6949, 0.0526, 0.8395], ["O", 0.4504, 0.7767, 0.952], ["O", 0.076, 0.6545, 0.5556], ["Mg", 0.584, 0.0009, 0.7526], ["O", 0.3209, 0.4433, 0.6928], ["O", 0.0045, 0.665, 0.9638], ["Sm", 0.7533, 0.2484, 0.933], ["O", 0.1432, 0.2865, 0.876], ["Mg", 0.3715, 0.753, 0.7422], ["O", 0.7411, 0.2251, 0.4804], ["Mg", 0.8212, 0.7809, 0.8378], ["Sm", 0.4752, 0.0432, 0.9232], ["O", 0.2447, 0.7362, 0.4841], ["O", 0.7808, 0.1704, 0.7071], ["O", 0.8183, 0.6676, 0.5629], ["O", 0.5397, 0.0778, 0.4711], ["O", 0.8122, 0.6308, 0.8081], ["O", 0.4365, 0.7131, 0.6856], ["Sm", 0.2414, 0.4636, 0.7545], ["O", 0.6771, 0.6342, 0.7229], ["Mg", 0.7624, 0.0483, 0.4978], ["O", 0.0818, 0.545, 0.7977], ["O", 0.9647, 0.2955, 0.6472], ["O", 0.8173, 0.4195, 0.738], ["O", 0.7968, 0.4512, 0.959], ["O", 0.4488, 0.7115, 0.8506], ["O", 0.1843, 0.0957, 0.8173], ["Mg", 0.9793, 0.4613, 0.7552], ["Mg", 0.7379, 0.0136, 0.5835], ["Mg", 0.2447, 0.565, 0.5879], ["Mg", 0.7664, 0.776, 0.7525], ["Mg", 0.7799, 0.518, 0.6869], ["O", 0.5582, 0.1945, 0.9655], ["O", 0.1, 0.982, 0.5763], ["O", 0.2372, 0.0733, 0.7307], ["O", 0.867, 0.3502, 0.8224], ["Mg", 0.2292, 0.304, 0.532], ["O", 0.8412, 0.1173, 0.5504], ["Mg", 0.1538, 0.1898, 0.7637], ["O", 0.5664, 0.6186, 0.5466], ["O", 0.0599, 0.0433, 0.8941], ["Mg", 0.1816, 0.4549, 0.8909]]}, "structure_after_r2scan": {"lattice_angstrom": [[10.99, 0.0, 0.0], [0.0, 10.99, 0.0], [0.0, 0.0, 31.769]], "sites_fractional": [["Si", 0.0079, 0.0332, 0.4348], ["Si", 0.2368, 0.214, 0.4352], ["Si", 0.9731, 0.4858, 0.4326], ["Si", 0.2873, 0.7841, 0.4383], ["Si", 0.4845, 0.9947, 0.4286], ["Si", 0.7737, 0.2795, 0.4307], ["Si", 0.5234, 0.5209, 0.4301], ["Si", 0.7368, 0.7176, 0.4323], ["Ge", 0.1298, 0.3737, 0.3961], ["Si", 0.3705, 0.1238, 0.3862], ["Ge", 0.1218, 0.8756, 0.3971], ["Si", 0.3816, 0.6384, 0.3921], ["Ge", 0.6249, 0.377, 0.3877], ["Si", 0.8808, 0.1379, 0.3883], ["Ge", 0.6314, 0.874, 0.3924], ["Si", 0.8757, 0.6224, 0.3872], ["Si", 0.0067, 0.2573, 0.3459], ["Ge", 0.2432, 0.9946, 0.3456], ["Si", 0.0032, 0.7519, 0.3476], ["Ge", 0.2533, 0.5051, 0.349], ["Si", 0.499, 0.2491, 0.3454], ["Ge", 0.7543, 0.0045, 0.3468], ["Si", 0.5036, 0.7531, 0.346], ["Ge", 0.7515, 0.5008, 0.3432], ["Si", 0.1236, 0.1264, 0.3027], ["Si", 0.3764, 0.3736, 0.3027], ["Si", 0.1236, 0.6264, 0.3027], ["Si", 0.3764, 0.8736, 0.3027], ["Si", 0.6236, 0.1264, 0.3027], ["Si", 0.8764, 0.3736, 0.3027], ["Si", 0.6236, 0.6264, 0.3027], ["Si", 0.8764, 0.8736, 0.3027], ["Si", 0.9986, 0.0014, 0.2604], ["Si", 0.2514, 0.2486, 0.2604], ["Si", 0.9986, 0.5014, 0.2604], ["Si", 0.2514, 0.7486, 0.2604], ["Si", 0.4986, 0.0014, 0.2604], ["Si", 0.7514, 0.2486, 0.2604], ["Si", 0.4986, 0.5014, 0.2604], ["Si", 0.7514, 0.7486, 0.2604], ["Ge", 0.1236, 0.3736, 0.2172], ["Si", 0.3764, 0.1264, 0.2172], ["Ge", 0.1236, 0.8736, 0.2172], ["Si", 0.3764, 0.6264, 0.2172], ["Ge", 0.6236, 0.3736, 0.2172], ["Si", 0.8764, 0.1264, 0.2172], ["Ge", 0.6236, 0.8736, 0.2172], ["Si", 0.8764, 0.6264, 0.2172], ["Si", 0.9986, 0.2486, 0.173], ["Ge", 0.2514, 0.0014, 0.173], ["Si", 0.9986, 0.7486, 0.173], ["Ge", 0.2514, 0.5014, 0.173], ["Si", 0.4986, 0.2486, 0.173], ["Ge", 0.7514, 0.0014, 0.173], ["Si", 0.4986, 0.7486, 0.173], ["Ge", 0.7514, 0.5014, 0.173], ["Si", 0.1236, 0.1264, 0.1297], ["Si", 0.3764, 0.3736, 0.1297], ["Si", 0.1236, 0.6264, 0.1297], ["Si", 0.3764, 0.8736, 0.1297], ["Si", 0.6236, 0.1264, 0.1297], ["Si", 0.8764, 0.3736, 0.1297], ["Si", 0.6236, 0.6264, 0.1297], ["Si", 0.8764, 0.8736, 0.1297], ["Si", 0.0029, 0.9962, 0.0869], ["Si", 0.2491, 0.2488, 0.0895], ["Si", 0.9976, 0.5025, 0.0869], ["Si", 0.2527, 0.7454, 0.0848], ["Si", 0.5011, 0.9991, 0.0861], ["Si", 0.7527, 0.2472, 0.0865], ["Si", 0.4965, 0.5023, 0.0872], ["Si", 0.7436, 0.7536, 0.0882], ["Ge", 0.1191, 0.365, 0.0455], ["Si", 0.3738, 0.1284, 0.0467], ["Ge", 0.1191, 0.8629, 0.0407], ["Si", 0.3767, 0.6206, 0.0396], ["Ge", 0.6205, 0.3729, 0.0454], ["Si", 0.8814, 0.1221, 0.0437], ["Ge", 0.6146, 0.8648, 0.0394], ["Si", 0.8671, 0.6309, 0.047], ["Si", 0.0203, 0.2254, 0.999], ["Ge", 0.2368, 0.0158, 0.0026], ["Si", 0.9682, 0.7564, 0.9993], ["Ge", 0.2636, 0.4641, 0.999], ["Si", 0.4812, 0.2632, 0.0033], ["Ge", 0.7733, 0.9755, 0.0008], ["Si", 0.5139, 0.7185, 0.9924], ["Ge", 0.7312, 0.518, 0.0022], ["Mg", 0.3757, 0.6688, 0.9039], ["Sm", 0.9995, 0.1844, 0.8457], ["O", 0.51, 0.1551, 0.7259], ["Mg", 0.681, 0.5326, 0.5775], ["Mg", 0.9067, 0.9965, 0.7354], ["O", 0.3104, 0.2435, 0.4783], ["Mg", 0.9875, 0.7152, 0.6831], ["Mg", 0.5932, 0.7462, 0.6846], ["O", 0.4372, 0.8965, 0.775], ["Mg", 0.091, 0.7521, 0.7561], ["O", 0.2391, 0.2318, 0.5896], ["Mg", 0.1267, 0.7984, 0.5827], ["O", 0.9977, 0.0371, 0.6845], ["O", 0.6175, 0.6613, 0.6289], ["Mg", 0.4472, 0.5133, 0.8283], ["Mg", 0.7315, 0.0092, 0.6685], ["O", 0.1756, 0.4812, 0.9539], ["O", 0.8212, 0.1097, 0.8777], ["Mg", 0.4414, 0.4759, 0.5299], ["O", 0.3598, 0.3295, 0.8005], ["O", 0.126, 0.1192, 0.4485], ["O", 0.6512, 0.1636, 0.7984], ["O", 0.1671, 0.839, 0.8042], ["Mg", 0.1109, 0.8868, 0.8614], ["O", 0.0584, 0.587, 0.7214], ["Mg", 0.8002, 0.2343, 0.766], ["O", 0.5583, 0.9662, 0.8668], ["O", 0.1308, 0.1354, 0.9829], ["Mg", 0.9891, 0.0785, 0.533], ["Mg", 0.4712, 0.9561, 0.5146], ["Mg", 0.7824, 0.734, 0.6174], ["O", 0.9425, 0.8151, 0.8768], ["O", 0.9465, 0.1273, 0.774], ["O", 0.3885, 0.3594, 0.9781], ["Mg", 0.9807, 0.4741, 0.9485], ["Mg", 0.2865, 0.2239, 0.8438], ["O", 0.3266, 0.6151, 0.7799], ["Mg", 0.2646, 0.979, 0.7786], ["Mg", 0.2839, 0.7217, 0.8277], ["O", 0.3865, 0.0306, 0.5583], ["O", 0.8162, 0.4116, 0.5701], ["Mg", 0.4469, 0.3344, 0.9114], ["Mg", 0.3648, 0.1245, 0.6901], ["Mg", 0.196, 0.1301, 0.9193], ["Mg", 0.9194, 0.6704, 0.5143], ["Mg", 0.1055, 0.4622, 0.6792], ["O", 0.9618, 0.2836, 0.9573], ["O", 0.6642, 0.3879, 0.6528], ["O", 0.0089, 0.5596, 0.4752], ["O", 0.2888, 0.7301, 0.5975], ["O", 0.8917, 0.8726, 0.9788], ["O", 0.7945, 0.7503, 0.4781], ["Mg", 0.9471, 0.5396, 0.5933], ["Mg", 0.2869, 0.3566, 0.6321], ["O", 0.6639, 0.8938, 0.7101], ["O", 0.4797, 0.4404, 0.4694], ["O", 0.3913, 0.4985, 0.6081], ["Mg", 0.2408, 0.0441, 0.5924], ["Mg", 0.8991, 0.9692, 0.9114], ["Sm", 0.4772, 0.4964, 0.6705], ["Mg", 0.51, 0.2633, 0.777], ["Mg", 0.5056, 0.2606, 0.4832], ["Mg", 0.7708, 0.2802, 0.6115], ["O", 0.0154, 0.518, 0.8891], ["O", 0.6417, 0.9195, 0.5323], ["Mg", 0.9402, 0.2083, 0.6877], ["O", 0.9272, 0.0117, 0.4774], ["Mg", 0.458, 0.6699, 0.5953], ["O", 0.0787, 0.8141, 0.6426], ["O", 0.6197, 0.6209, 0.9804], ["O", 0.8065, 0.9094, 0.6232], ["Sm", 0.4719, 0.1866, 0.5903], ["Mg", 0.9382, 0.4842, 0.8361], ["Mg", 0.6789, 0.3165, 0.8376], ["Mg", 0.1622, 0.5902, 0.5035], ["O", 0.0615, 0.3204, 0.7172], ["O", 0.3636, 0.4813, 0.8851], ["O", 0.2935, 0.9938, 0.9518], ["O", 0.7375, 0.0273, 0.9496], ["O", 0.2592, 0.4722, 0.5323], ["O", 0.2939, 0.9925, 0.6491], ["Mg", 0.9798, 0.9622, 0.6287], ["O", 0.3731, 0.1721, 0.8964], ["Mg", 0.614, 0.2273, 0.6806], ["Mg", 0.7164, 0.5151, 0.772], ["O", 0.6536, 0.1254, 0.6246], ["Mg", 0.5339, 0.8388, 0.8262], ["Mg", 0.1603, 0.972, 0.6911], ["O", 0.7132, 0.8666, 0.8042], ["Mg", 0.67, 0.7409, 0.5249], ["O", 0.8806, 0.6084, 0.6479], ["O", 0.2097, 0.7356, 0.8841], ["O", 0.586, 0.4253, 0.7986], ["Mg", 0.8542, 0.2934, 0.5236], ["Mg", 0.0587, 0.2843, 0.5946], ["Mg", 0.0474, 0.6859, 0.9039], ["O", 0.6263, 0.6223, 0.4455], ["O", 0.6162, 0.3181, 0.8929], ["O", 0.4301, 0.264, 0.6546], ["O", 0.1082, 0.4501, 0.6173], ["O", 0.3923, 0.8926, 0.4534], ["O", 0.0352, 0.2557, 0.5335], ["O", 0.2144, 0.8202, 0.7175], ["O", 0.8731, 0.3818, 0.4494], ["O", 0.9289, 0.8168, 0.7346], ["O", 0.5171, 0.3145, 0.5419], ["Mg", 0.2792, 0.7976, 0.6566], ["Mg", 0.6987, 0.037, 0.8397], ["O", 0.4547, 0.771, 0.9499], ["O", 0.0623, 0.6479, 0.555], ["Mg", 0.5764, 0.0053, 0.7523], ["O", 0.2833, 0.4436, 0.6886], ["O", 0.0048, 0.6639, 0.9627], ["Sm", 0.7516, 0.2412, 0.9345], ["O", 0.1526, 0.2749, 0.8818], ["Mg", 0.365, 0.7536, 0.741], ["O", 0.7218, 0.2295, 0.4757], ["Mg", 0.8302, 0.761, 0.8351], ["Sm", 0.487, 0.02, 0.9266], ["O", 0.242, 0.7282, 0.4816], ["O", 0.7738, 0.1416, 0.7079], ["O", 0.8021, 0.6659, 0.5612], ["O", 0.538, 0.0702, 0.4697], ["O", 0.8384, 0.6118, 0.8037], ["O", 0.4234, 0.7039, 0.6842], ["Sm", 0.2386, 0.445, 0.7607], ["O", 0.6773, 0.6268, 0.7221], ["Mg", 0.738, 0.0503, 0.4939], ["O", 0.0754, 0.432, 0.8002], ["O", 0.9293, 0.2336, 0.6292], ["O", 0.8078, 0.4024, 0.7341], ["O", 0.7996, 0.4512, 0.9584], ["O", 0.4543, 0.695, 0.8481], ["O", 0.1829, 0.1144, 0.8115], ["Mg", 0.9696, 0.4493, 0.7514], ["Mg", 0.7237, 0.0081, 0.5803], ["Mg", 0.2243, 0.5607, 0.5859], ["Mg", 0.7594, 0.7741, 0.7499], ["Mg", 0.7693, 0.5062, 0.684], ["O", 0.5562, 0.1932, 0.9667], ["O", 0.0788, 0.9774, 0.5746], ["O", 0.2364, 0.0869, 0.7291], ["O", 0.8478, 0.3341, 0.8235], ["Mg", 0.2139, 0.2982, 0.5281], ["O", 0.8142, 0.1218, 0.5462], ["Mg", 0.1122, 0.1785, 0.7567], ["O", 0.5484, 0.6178, 0.5446], ["O", 0.0638, 0.0303, 0.8936], ["Mg", 0.1844, 0.4442, 0.8926]]}, "definitions": "The barrier for holes is the channel's valence edge less the insulator's, and that for electrons is the insulator's conduction edge less the channel's. By our own rule, the glass's valence edge passes over one filled level for every 20 anions, which in oxides usually puts it 0.2 to 0.7 eV under the highest, and with nitrogen can put it further. Its conduction edge passes over up to as many empty levels that are spread over fewer than ten atoms.", "run_times": ["r²SCAN and HSE06 on the channel's crystal in our DFT code (8 atoms): 120 s on 16 vCPUs (Intel Xeon).", "melt, quench and vibrations of the glass with PET-MAD, 6 runs (125 atoms): 2,139 to 2,365 s each on 4 vCPUs (AMD EPYC).", "r²SCAN relaxation of the glass in our DFT code, 6 runs (125 atoms): 99 to 243 s each on 16 vCPUs (AMD EPYC).", "levels of the glass in our DFT code, once with HSE06 and twice with dielectric-dependent PBE0, 6 runs (125 atoms): 297 to 491 s each on 16 vCPUs (AMD EPYC, Intel Xeon).", "melt and quench of the insulator on the channel with PET-MAD, 10 runs (237 atoms): 718 to 1,491 s each on 16 vCPUs (AMD EPYC, Intel Xeon).", "r²SCAN relaxation of the stack in our DFT code, 10 runs (237 atoms): 140 to 295 s each on 16 vCPUs (AMD EPYC)."]}